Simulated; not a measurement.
{"series": "the step the O vacancy + H₂ → 2 H on its cations, at the O vacancy of amorphous Al₂O₃ in a stack of Al₂O₃ on Al₀.₂₅Ga₀.₇₅N(0001), by its depth at interface 1, the Ga face, (0001), of Al₀.₂₅Ga₀.₇₅N under Al₂O₃", "what_changes": "its depth, and with it the local bonds and strain, which differ from site to site", "about": "These values are gathered from the members' own records, and the series may have further members that aren't given here. A pair of members is compared in the methods that have both. The methods disagree on it if two put it in opposite orders, each by more than any stated margin, and it's otherwise too close to tell if one is within that margin. Signs are counted likewise. A percentage is null where the mean size is within the margin. Agreement between methods doesn't show that they're right.", "quantities": [{"quantity": "the barrier from the start, in eV", "methods_and_checks": ["Plane-wave PAW DFT, with waves that fade out about a cutoff of 510 eV and end at 561, the one k-point (¼, ¼, ¼) and 0.01 eV of Gaussian smearing. A learned potential proposed each route, and r²SCAN and HSE06 each relaxed its ends and its elastic band, unless a member's note says otherwise. The other hybrids are single points on HSE06's path, and the other functionals on r²SCAN's. Each member has its own lowest route, so the partner atoms can differ, as well as what the series changes. A route has a start and an end. Each is this route's own local minimum, with the reactants or the products side by side, and their lowest form can lie well under it. A site alone was relaxed once from the clean stack's structure, with no search for lower forms. Against 10 measured activation energies of H₂'s reaction with dangling bonds and of the H's loss, with zero-point terms, HSE06 was 0.35 eV off on average (16% of their size). That missed our marks, but beat predicting no change between like cases. The others' mean misses were: HISS 0.36 eV (17%), r²SCAN 0.39 eV (18%). At the Si and Ge of a channel, its barriers counted from H₂ in the gas were on average 0.33 eV too low (21%), and its energies to free an H atom 0.48 eV too high (18%). Some of the measured barriers count from H₂ dissolved in the oxide, which could move that first error by 0.1 eV (6%) either way. Those are all in Si, SiGe, SiC or SiO₂, and no other material's, passivant's or step's energy was checked. On Al₂O₃ on Al₀.₂₅Ga₀.₇₅N(0001): The disorder of so small a cell leaves a built-in field of about 0.6 V/nm in the film, in HSE06, which shifts its levels with depth. The Al₂O₃ has partly ordered, following the crystal, with its O in five planes, so it is no true glass, though its band edges are taken as the glass's."], "members": [{"member": "at a depth of 0.8 Å (O161, which was bonded to two Al and one Ga)", "note": "In HSE06 and r²SCAN the program warned that an end may lie above its minimum, which would make the barrier from it too low. In HSE06 the path passes a well of at least 0.64 eV, so it is more than one step, and only one of its tops was climbed. In HSE06 the path dips at least 0.09 eV under its end on that side of the top, so the barrier from that dip is higher. In r²SCAN the path passes a well of at least 0.59 eV, so it is more than one step, and only one of its tops was climbed. In r²SCAN the path dips at least 0.06 eV under its end on that side of the top, so the barrier from that dip is higher. In r²SCAN another route's end, with the products placed otherwise, lies 0.61 eV under this one's, so the barrier from there is that much higher.", "HSE06": 0.68, "HISS": 0.74, "r²SCAN": 0.6, "r²SCAN+rVV10": 0.6, "RPBE": 0.66}, {"member": "at a depth of 1.1 Å (O164, which was bonded to two Al and one Ga)", "note": "In r²SCAN the start reacted as it relaxed, so it was relaxed again with Al211–H287, Al189–H286 and Ga149–H286 held apart, at about a learned potential's distance. It is no minimum, and energies that count from it depend on that distance. In r²SCAN the program warned that the band's barrier is doubtful. In r²SCAN no point of the path is higher than its start, which stands for the top.", "HSE06": 0.2, "HISS": 0.17, "r²SCAN": 0.0, "r²SCAN+rVV10": 0.0, "RPBE": 0.0}, {"member": "at a depth of 2.7 Å (O234, which was bonded to four Al)", "HSE06": 0.43, "HISS": 0.48, "r²SCAN": 0.35, "r²SCAN+rVV10": 0.35, "RPBE": 0.46}, {"member": "at a depth of 4.8 Å (O207, which was bonded to three Al)", "note": "In HSE06 the program warned that an end may lie above its minimum, which would make the barrier from it too low. In HSE06 the path passes a well of at least 0.21 eV, so it is more than one step, and only one of its tops was climbed. In HSE06 the path dips at least 0.21 eV under its start on that side of the top, so the barrier from that dip is higher. In r²SCAN another route's end, with the products placed otherwise, lies 0.07 eV under this one's, so the barrier from there is that much higher.", "HSE06": 0.52, "HISS": 0.5, "r²SCAN": 0.72, "r²SCAN+rVV10": 0.72, "RPBE": 0.79}], "agreement": {"margin": 0.05, "all methods": {"on_each_member's_sign": {"agree": 3, "disagree": 0, "too_close_to_tell": 1}, "on_each_pair's_order": {"agree": 4, "disagree": 1, "too_close_to_tell": 1}}, "HISS against HSE06": {"on_each_member's_sign": {"agree": 4, "disagree": 0}, "on_each_pair's_order": {"agree": 5, "disagree": 0, "too_close_to_tell": 1}, "mean_difference": 0.015, "mean_absolute_difference_as_percent_of_the_mean_size": 8.7, "mean_absolute_difference_in_changes_between_members_as_percent_of_their_mean_size": 22.2}, "r²SCAN against HSE06": {"on_each_member's_sign": {"agree": 3, "disagree": 0, "too_close_to_tell": 1}, "on_each_pair's_order": {"agree": 5, "disagree": 1}, "mean_difference": -0.04, "mean_absolute_difference_as_percent_of_the_mean_size": 30.6, "mean_absolute_difference_in_changes_between_members_as_percent_of_their_mean_size": 78.4}, "r²SCAN+rVV10 against HSE06": {"on_each_member's_sign": {"agree": 3, "disagree": 0, "too_close_to_tell": 1}, "on_each_pair's_order": {"agree": 5, "disagree": 1}, "mean_difference": -0.04, "mean_absolute_difference_as_percent_of_the_mean_size": 30.6, "mean_absolute_difference_in_changes_between_members_as_percent_of_their_mean_size": 78.4}, "RPBE against HSE06": {"on_each_member's_sign": {"agree": 3, "disagree": 0, "too_close_to_tell": 1}, "on_each_pair's_order": {"agree": 5, "disagree": 1}, "mean_difference": 0.02, "mean_absolute_difference_as_percent_of_the_mean_size": 28.4, "mean_absolute_difference_in_changes_between_members_as_percent_of_their_mean_size": 95.4}}}, {"quantity": "the reverse barrier, in eV", "methods_and_checks": ["Plane-wave PAW DFT, with waves that fade out about a cutoff of 510 eV and end at 561, the one k-point (¼, ¼, ¼) and 0.01 eV of Gaussian smearing. A learned potential proposed each route, and r²SCAN and HSE06 each relaxed its ends and its elastic band, unless a member's note says otherwise. The other hybrids are single points on HSE06's path, and the other functionals on r²SCAN's. Each member has its own lowest route, so the partner atoms can differ, as well as what the series changes. A route has a start and an end. Each is this route's own local minimum, with the reactants or the products side by side, and their lowest form can lie well under it. A site alone was relaxed once from the clean stack's structure, with no search for lower forms. Against 10 measured activation energies of H₂'s reaction with dangling bonds and of the H's loss, with zero-point terms, HSE06 was 0.35 eV off on average (16% of their size). That missed our marks, but beat predicting no change between like cases. The others' mean misses were: HISS 0.36 eV (17%), r²SCAN 0.39 eV (18%). At the Si and Ge of a channel, its barriers counted from H₂ in the gas were on average 0.33 eV too low (21%), and its energies to free an H atom 0.48 eV too high (18%). Some of the measured barriers count from H₂ dissolved in the oxide, which could move that first error by 0.1 eV (6%) either way. Those are all in Si, SiGe, SiC or SiO₂, and no other material's, passivant's or step's energy was checked. On Al₂O₃ on Al₀.₂₅Ga₀.₇₅N(0001): The disorder of so small a cell leaves a built-in field of about 0.6 V/nm in the film, in HSE06, which shifts its levels with depth. The Al₂O₃ has partly ordered, following the crystal, with its O in five planes, so it is no true glass, though its band edges are taken as the glass's."], "members": [{"member": "at a depth of 0.8 Å (O161, which was bonded to two Al and one Ga)", "note": "In HSE06 and r²SCAN the program warned that an end may lie above its minimum, which would make the barrier from it too low. In HSE06 the path passes a well of at least 0.64 eV, so it is more than one step, and only one of its tops was climbed. In HSE06 the path dips at least 0.09 eV under its end on that side of the top, so the barrier from that dip is higher. In r²SCAN the path passes a well of at least 0.59 eV, so it is more than one step, and only one of its tops was climbed. In r²SCAN the path dips at least 0.06 eV under its end on that side of the top, so the barrier from that dip is higher. In r²SCAN another route's end, with the products placed otherwise, lies 0.61 eV under this one's, so the barrier from there is that much higher.", "HSE06": 0.98, "HISS": 1.18, "r²SCAN": 0.9, "r²SCAN+rVV10": 0.88, "RPBE": 0.75}, {"member": "at a depth of 1.1 Å (O164, which was bonded to two Al and one Ga)", "note": "In r²SCAN the start reacted as it relaxed, so it was relaxed again with Al211–H287, Al189–H286 and Ga149–H286 held apart, at about a learned potential's distance. It is no minimum, and energies that count from it depend on that distance. In r²SCAN the program warned that the band's barrier is doubtful. In r²SCAN no point of the path is higher than its start, which stands for the top.", "HSE06": 2.18, "HISS": 2.39, "r²SCAN": 2.17, "r²SCAN+rVV10": 2.13, "RPBE": 1.87}, {"member": "at a depth of 2.7 Å (O234, which was bonded to four Al)", "HSE06": 2.31, "HISS": 2.56, "r²SCAN": 2.3, "r²SCAN+rVV10": 2.27, "RPBE": 2.02}, {"member": "at a depth of 4.8 Å (O207, which was bonded to three Al)", "note": "In HSE06 the program warned that an end may lie above its minimum, which would make the barrier from it too low. In HSE06 the path passes a well of at least 0.21 eV, so it is more than one step, and only one of its tops was climbed. In HSE06 the path dips at least 0.21 eV under its start on that side of the top, so the barrier from that dip is higher. In r²SCAN another route's end, with the products placed otherwise, lies 0.07 eV under this one's, so the barrier from there is that much higher.", "HSE06": 1.81, "HISS": 1.99, "r²SCAN": 2.09, "r²SCAN+rVV10": 2.06, "RPBE": 1.86}], "agreement": {"margin": 0.05, "all methods": {"on_each_member's_sign": {"agree": 4, "disagree": 0}, "on_each_pair's_order": {"agree": 5, "disagree": 0, "too_close_to_tell": 1}}, "HISS against HSE06": {"on_each_member's_sign": {"agree": 4, "disagree": 0}, "on_each_pair's_order": {"agree": 6, "disagree": 0}, "mean_difference": 0.21, "mean_absolute_difference_as_percent_of_the_mean_size": 11.5, "mean_absolute_difference_in_changes_between_members_as_percent_of_their_mean_size": 5.0}, "r²SCAN against HSE06": {"on_each_member's_sign": {"agree": 4, "disagree": 0}, "on_each_pair's_order": {"agree": 6, "disagree": 0}, "mean_difference": 0.045, "mean_absolute_difference_as_percent_of_the_mean_size": 5.2, "mean_absolute_difference_in_changes_between_members_as_percent_of_their_mean_size": 24.8}, "r²SCAN+rVV10 against HSE06": {"on_each_member's_sign": {"agree": 4, "disagree": 0}, "on_each_pair's_order": {"agree": 6, "disagree": 0}, "mean_difference": 0.015, "mean_absolute_difference_as_percent_of_the_mean_size": 6.0, "mean_absolute_difference_in_changes_between_members_as_percent_of_their_mean_size": 24.3}, "RPBE against HSE06": {"on_each_member's_sign": {"agree": 4, "disagree": 0}, "on_each_pair's_order": {"agree": 5, "disagree": 0, "too_close_to_tell": 1}, "mean_difference": -0.195, "mean_absolute_difference_as_percent_of_the_mean_size": 12.1, "mean_absolute_difference_in_changes_between_members_as_percent_of_their_mean_size": 26.1}}}, {"quantity": "the reaction energy, in eV", "methods_and_checks": ["Plane-wave PAW DFT, with waves that fade out about a cutoff of 510 eV and end at 561, the one k-point (¼, ¼, ¼) and 0.01 eV of Gaussian smearing. A learned potential proposed each route, and r²SCAN and HSE06 each relaxed its ends and its elastic band, unless a member's note says otherwise. The other hybrids are single points on HSE06's path, and the other functionals on r²SCAN's. Each member has its own lowest route, so the partner atoms can differ, as well as what the series changes. A route has a start and an end. Each is this route's own local minimum, with the reactants or the products side by side, and their lowest form can lie well under it. A site alone was relaxed once from the clean stack's structure, with no search for lower forms. Against 10 measured activation energies of H₂'s reaction with dangling bonds and of the H's loss, with zero-point terms, HSE06 was 0.35 eV off on average (16% of their size). That missed our marks, but beat predicting no change between like cases. The others' mean misses were: HISS 0.36 eV (17%), r²SCAN 0.39 eV (18%). At the Si and Ge of a channel, its barriers counted from H₂ in the gas were on average 0.33 eV too low (21%), and its energies to free an H atom 0.48 eV too high (18%). Some of the measured barriers count from H₂ dissolved in the oxide, which could move that first error by 0.1 eV (6%) either way. Those are all in Si, SiGe, SiC or SiO₂, and no other material's, passivant's or step's energy was checked. On Al₂O₃ on Al₀.₂₅Ga₀.₇₅N(0001): The disorder of so small a cell leaves a built-in field of about 0.6 V/nm in the film, in HSE06, which shifts its levels with depth. The Al₂O₃ has partly ordered, following the crystal, with its O in five planes, so it is no true glass, though its band edges are taken as the glass's."], "members": [{"member": "at a depth of 0.8 Å (O161, which was bonded to two Al and one Ga)", "note": "In HSE06 and r²SCAN the program warned that an end may lie above its minimum, which would make the barrier from it too low. In HSE06 the path passes a well of at least 0.64 eV, so it is more than one step, and only one of its tops was climbed. In HSE06 the path dips at least 0.09 eV under its end on that side of the top, so the barrier from that dip is higher. In r²SCAN the path passes a well of at least 0.59 eV, so it is more than one step, and only one of its tops was climbed. In r²SCAN the path dips at least 0.06 eV under its end on that side of the top, so the barrier from that dip is higher. In r²SCAN another route's end, with the products placed otherwise, lies 0.61 eV under this one's, so the barrier from there is that much higher.", "HSE06": -0.3, "HISS": -0.44, "r²SCAN": -0.3, "r²SCAN+rVV10": -0.28, "RPBE": -0.09}, {"member": "at a depth of 1.1 Å (O164, which was bonded to two Al and one Ga)", "note": "In r²SCAN the start reacted as it relaxed, so it was relaxed again with Al211–H287, Al189–H286 and Ga149–H286 held apart, at about a learned potential's distance. It is no minimum, and energies that count from it depend on that distance. In r²SCAN the program warned that the band's barrier is doubtful. In r²SCAN no point of the path is higher than its start, which stands for the top.", "HSE06": -1.98, "HISS": -2.22, "r²SCAN": -2.17, "r²SCAN+rVV10": -2.13, "RPBE": -1.87}, {"member": "at a depth of 2.7 Å (O234, which was bonded to four Al)", "HSE06": -1.88, "HISS": -2.09, "r²SCAN": -1.95, "r²SCAN+rVV10": -1.92, "RPBE": -1.56}, {"member": "at a depth of 4.8 Å (O207, which was bonded to three Al)", "note": "In HSE06 the program warned that an end may lie above its minimum, which would make the barrier from it too low. In HSE06 the path passes a well of at least 0.21 eV, so it is more than one step, and only one of its tops was climbed. In HSE06 the path dips at least 0.21 eV under its start on that side of the top, so the barrier from that dip is higher. In r²SCAN another route's end, with the products placed otherwise, lies 0.07 eV under this one's, so the barrier from there is that much higher.", "HSE06": -1.29, "HISS": -1.49, "r²SCAN": -1.37, "r²SCAN+rVV10": -1.34, "RPBE": -1.08}], "agreement": {"margin": 0.05, "all methods": {"on_each_member's_sign": {"agree": 4, "disagree": 0}, "on_each_pair's_order": {"agree": 6, "disagree": 0}}, "HISS against HSE06": {"on_each_member's_sign": {"agree": 4, "disagree": 0}, "on_each_pair's_order": {"agree": 6, "disagree": 0}, "mean_difference": -0.198, "mean_absolute_difference_as_percent_of_the_mean_size": 14.5, "mean_absolute_difference_in_changes_between_members_as_percent_of_their_mean_size": 5.5}, "r²SCAN against HSE06": {"on_each_member's_sign": {"agree": 4, "disagree": 0}, "on_each_pair's_order": {"agree": 6, "disagree": 0}, "mean_difference": -0.085, "mean_absolute_difference_as_percent_of_the_mean_size": 6.2, "mean_absolute_difference_in_changes_between_members_as_percent_of_their_mean_size": 10.3}, "r²SCAN+rVV10 against HSE06": {"on_each_member's_sign": {"agree": 4, "disagree": 0}, "on_each_pair's_order": {"agree": 6, "disagree": 0}, "mean_difference": -0.055, "mean_absolute_difference_as_percent_of_the_mean_size": 4.8, "mean_absolute_difference_in_changes_between_members_as_percent_of_their_mean_size": 9.2}, "RPBE against HSE06": {"on_each_member's_sign": {"agree": 4, "disagree": 0}, "on_each_pair's_order": {"agree": 6, "disagree": 0}, "mean_difference": 0.212, "mean_absolute_difference_as_percent_of_the_mean_size": 15.6, "mean_absolute_difference_in_changes_between_members_as_percent_of_their_mean_size": 11.2}}}, {"quantity": "the top's height over the separated reactants, with the site neutral, any molecule in the gas and any carrier at the band edge of Al₀.₂₅Ga₀.₇₅N, in eV", "methods_and_checks": ["Plane-wave PAW DFT, with waves that fade out about a cutoff of 510 eV and end at 561, the one k-point (¼, ¼, ¼) and 0.01 eV of Gaussian smearing. A learned potential proposed each route, and r²SCAN and HSE06 each relaxed its ends and its elastic band, unless a member's note says otherwise. The other hybrids are single points on HSE06's path, and the other functionals on r²SCAN's. Each member has its own lowest route, so the partner atoms can differ, as well as what the series changes. A route has a start and an end. Each is this route's own local minimum, with the reactants or the products side by side, and their lowest form can lie well under it. A site alone was relaxed once from the clean stack's structure, with no search for lower forms. Against 10 measured activation energies of H₂'s reaction with dangling bonds and of the H's loss, with zero-point terms, HSE06 was 0.35 eV off on average (16% of their size). That missed our marks, but beat predicting no change between like cases. The others' mean misses were: HISS 0.36 eV (17%), r²SCAN 0.39 eV (18%). At the Si and Ge of a channel, its barriers counted from H₂ in the gas were on average 0.33 eV too low (21%), and its energies to free an H atom 0.48 eV too high (18%). Some of the measured barriers count from H₂ dissolved in the oxide, which could move that first error by 0.1 eV (6%) either way. Those are all in Si, SiGe, SiC or SiO₂, and no other material's, passivant's or step's energy was checked. On Al₂O₃ on Al₀.₂₅Ga₀.₇₅N(0001): The disorder of so small a cell leaves a built-in field of about 0.6 V/nm in the film, in HSE06, which shifts its levels with depth. The Al₂O₃ has partly ordered, following the crystal, with its O in five planes, so it is no true glass, though its band edges are taken as the glass's."], "members": [{"member": "at a depth of 0.8 Å (O161, which was bonded to two Al and one Ga)", "note": "In HSE06 and r²SCAN the program warned that an end may lie above its minimum, which would make the barrier from it too low. In HSE06 the path passes a well of at least 0.64 eV, so it is more than one step, and only one of its tops was climbed. In HSE06 the path dips at least 0.09 eV under its end on that side of the top, so the barrier from that dip is higher. In r²SCAN the path passes a well of at least 0.59 eV, so it is more than one step, and only one of its tops was climbed. In r²SCAN the path dips at least 0.06 eV under its end on that side of the top, so the barrier from that dip is higher. In r²SCAN another route's end, with the products placed otherwise, lies 0.61 eV under this one's, so the barrier from there is that much higher.", "HSE06": 1.63, "HISS": 1.64, "r²SCAN": 1.51, "r²SCAN+rVV10": 1.4, "RPBE": 2.03}, {"member": "at a depth of 1.1 Å (O164, which was bonded to two Al and one Ga)", "note": "In r²SCAN the start reacted as it relaxed, so it was relaxed again with Al211–H287, Al189–H286 and Ga149–H286 held apart, at about a learned potential's distance. It is no minimum, and energies that count from it depend on that distance. In r²SCAN the program warned that the band's barrier is doubtful. In r²SCAN no point of the path is higher than its start, which stands for the top.", "HSE06": 1.09, "HISS": 0.98, "r²SCAN": 1.07, "r²SCAN+rVV10": 0.96, "RPBE": 1.53}], "agreement": {"margin": 0.05, "all methods": {"on_each_member's_sign": {"agree": 2, "disagree": 0}, "on_each_pair's_order": {"agree": 1, "disagree": 0}}, "HISS against HSE06": {"on_each_member's_sign": {"agree": 2, "disagree": 0}, "on_each_pair's_order": {"agree": 1, "disagree": 0}, "mean_difference": -0.05, "mean_absolute_difference_as_percent_of_the_mean_size": 4.4, "mean_absolute_difference_in_changes_between_members_as_percent_of_their_mean_size": 22.2}, "r²SCAN against HSE06": {"on_each_member's_sign": {"agree": 2, "disagree": 0}, "on_each_pair's_order": {"agree": 1, "disagree": 0}, "mean_difference": -0.07, "mean_absolute_difference_as_percent_of_the_mean_size": 5.1, "mean_absolute_difference_in_changes_between_members_as_percent_of_their_mean_size": 18.5}, "r²SCAN+rVV10 against HSE06": {"on_each_member's_sign": {"agree": 2, "disagree": 0}, "on_each_pair's_order": {"agree": 1, "disagree": 0}, "mean_difference": -0.18, "mean_absolute_difference_as_percent_of_the_mean_size": 13.2, "mean_absolute_difference_in_changes_between_members_as_percent_of_their_mean_size": 18.5}, "RPBE against HSE06": {"on_each_member's_sign": {"agree": 2, "disagree": 0}, "on_each_pair's_order": {"agree": 1, "disagree": 0}, "mean_difference": 0.42, "mean_absolute_difference_as_percent_of_the_mean_size": 30.9, "mean_absolute_difference_in_changes_between_members_as_percent_of_their_mean_size": 7.4}}}]}